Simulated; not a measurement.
{"formula": "SrCo2Al9", "space_group": "I4_1/amd", "property": "Bader charges", "method": {"name": "r²SCAN, with Bader's analysis of the density", "program": "our DFT code", "known_error": "In our tests on over 100 crystals, our DFT code's and VASP's mean charges of an element differed by 0.01 e in the median, and by about 0.3 e at most, in perchlorates, where our DFT code's match a calculation with all the electrons."}, "notes": ["Sites are numbered by element in the order of the structure's list, and are given only where an element's atoms differ by 0.05 e or more.", "A Bader charge is not an oxidation state: in a salt it's usually smaller, and in an alloy it also counts how the atoms share the space.", "Our own script averages the atoms' charges, and gives any maximum of the density on a bond between two like atoms of a non-metal or metalloid to those atoms.", "Electrons between the atoms, as in an electride, count as an atom's unless the density has a maximum there.", "The remaining notes are on the crystal's structure and ground state.", "r²SCAN puts the magnetic metals Cr, Fe and Co too low in energy beside many of their compounds, so one that has been made can seem unstable, most of all where that element is among its competing phases."], "caution": "The crystal's structure or ground state is in some doubt; see the notes after the results.", "structure": {"origin_choice": 2, "cell": {"a": 10.606, "c": 6.851}, "sites": [["Sr", "4a", 0, 0.75, 0.125], ["Co", "8d", 0, 0, 0.5], ["Al", "4b", 0, 0.25, 0.375], ["Al", "32i", 0.1233, 0.0518, 0.1946]], "relaxed_in": "r²SCAN", "starting_structure": "a calculated one from the Alexandria database"}, "values": {"mean_charges_e": {"Sr": 1.27, "Co": -3.45, "Al": 0.62}, "charges_of_unlike_sites_e": {"Al1": 0.86, "Al2": 0.6}, "mean_basin_volumes_Å3": {"Sr": 18.1, "Co": 26.6, "Al": 13.5}}, "ground_state": {"method": "r²SCAN", "program": "our DFT code", "energy_above_hull_meV_per_atom": 89, "magnetic_order": "none"}, "notes_on_the_results": {"notes": ["The remaining notes are on the crystal's structure and ground state.", "The crystal lies 89 meV per atom above another structure of this formula, one from the Materials Project in space group P6/mmm."]}, "run_times": {"this_property": ["Our DFT code, r²SCAN single point with Bader charges (24 atoms, 256 k-points): 73 s on 16 vCPUs (Intel Xeon)."]}}